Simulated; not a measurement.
{"material": "Fm-3m Al(100) on Pm-3n W(100)", "family": "joints between two conductors", "design": {"substrate": "W Pm-3n", "film": "Al", "fit": 1}, "method": "One abrupt interface between two stoichiometric slabs in vacuum, at 0 K, with the film strained to the substrate. Indices are on the axes of each space group's standard setting. Each crystal was relaxed beforehand in r²SCAN+rVV10 in VASP. The learned potential PET-MAD ranked its faces and endings, and with D3 chose the arrangement, and but for magnetic metals and some other magnets set the film's thinning and inner displacements and each slab's far face, which DFT holds as they are. r²SCAN+rVV10 in our DFT code (PAW, 480 eV, dipole correction) relaxed up to 6 Å on each side of the interface, and the same atoms of each slab alone, for up to three pairs of endings. The values are those of the pair with the highest work of separation less the cost of its two cuts, which is the potential's less what the bare slabs gain in DFT.", "check_against_measurements": {"summary": "The works were compared with published values for 30 pairs. The 6 pairs of solid elements, whose values rest on estimated surface energies, were 0.27 J/m² off (root mean square), but the 24 of a metal on a carbide, nitride or boride, mostly measured as liquid drops and then raised by 28% (the median by which the solid metals' calculated surface energies exceed their liquids' measured surface tensions), were 1.3 J/m² too high on average, and their differences hardly beat predicting none (1.15 against 1.26 J/m²). The work functions of 41 faces, nearly all of elements, were 0.31 eV off, and 0.11 eV too low on average. Works between other compounds, and the distance, are unchecked. About a fifth of the library was added after this comparison: most of its magnets, ordered alloys and semimetals, every crystal of over 24 atoms, and those with Pr, Nd or a noble gas.", "properties": {"work of separation": {"bar": "missed, with an error in a change of 1.18 J/m², against a bar of 0.45 and 1.44 for predicting no change", "least_change_taken_as_resolved": "1.45 J/m²"}, "contact potential": {"bar": "missed, with an error in a change of 0.41 eV, against a bar of 0.30 and 0.82 for predicting no change", "least_change_taken_as_resolved": "0.45 eV"}}}, "warnings": ["Nothing tests how far the two crystals would react in time, or whether this interface could be grown. Other faces, endings or oxygen contents can give very different values."], "caution": "Some of these results are doubtful; see the notes after them.", "substrate": {"formula": "W", "space_group": "Pm-3n", "lattice_lengths_A": [5.037, 5.037, 5.037], "face": "(100)", "cells_in_the_ending": 1, "outer_planes_before_relaxing": "W, W₃ at 1.3 Å, W at 2.5 Å", "bare_work_function_eV": 4.42}, "film": {"formula": "Al", "space_group": "Fm-3m", "lattice_lengths_A": [3.978, 3.978, 3.978], "face": "(100)", "cells_in_the_ending": 1, "outer_planes_before_relaxing": "Al, Al at 2.0 Å", "note": "The lattice lengths are the unstrained crystal's, and the bare levels the strained film's.", "bare_work_function_eV": 4.29}, "fit": "13 cells of Al(100) on 4 of W(100), with [05-1] along [010], in 101.5 Å² and 158 atoms; the film is strained by −0.7% and −0.7% in the plane and +0.9% along its normal", "values": {"work_of_separation_J_per_m2": 4.44, "shortest_distance_across_A": 2.46, "contact_potential_eV": -0.12}, "standard_errors": {}, "definitions": {"work_of_separation_J_per_m2": "The energy to part the interface into two relaxed slabs, with the film still strained.", "shortest_distance_across_A": "The shortest distance between an atom of the substrate and one of the film.", "contact_potential_eV": "The film's work function less the substrate's, on the bare faces that join."}, "search": ["the learned potential PET-MAD, with D3's dispersion, relaxed 32 placings of 2 pairs of endings, and has a work of separation of 4.69 J/m² for this one", "W ends, before relaxing and in one cell of its face, in W, W₃ at 1.3 Å, W at 2.5 Å"], "other_endings": ["in the same DFT with W ending in W₃, W at 1.3 Å, W₃ at 2.5 Å, which ranks 0.42 J/m² behind: contact potential −0.84 eV and work of separation 4.03 J/m², with a bare work function of 5.13 eV for W and Al–W nearest across (its joined cell's furthest atom, of Al, moved 1.75 Å; less sure, for a rearranged joined cell)"], "bonding": "shortest distance across 2.46 Å (Al–W, the film's atom first); contacts within 1.17 times their covalent radii and 0.7 Å of both atoms' shortest: Al–W 59.1 per nm² at 2.46–3.22 Å", "structure": {"cell_A": [[10.074, 0.0, 0.0], [0.0, 10.074, 0.0], [0.0, 0.0, 35.84]], "symbols": "W W W W W W W W W W W W W W W W W W W W W W W W W W W W W W W W W W W W W W W W W W W W W W W W W W W W W W W W W W W W W W W W W W W W W W W W W W W W W W W W Al Al Al Al Al Al Al Al Al Al Al Al Al Al Al Al Al Al Al Al Al Al Al Al Al Al Al Al Al Al Al Al Al Al Al Al Al Al Al Al Al Al Al Al Al Al Al Al Al Al Al Al Al Al Al Al Al Al Al Al Al Al Al Al Al Al Al Al Al Al Al Al Al Al Al Al Al Al", "substrate_atoms": 80, "positions_from_the_learned_potential_A": [[2.52, 2.52, 6.57], [1.27, 10.07, 6.69], [3.79, 0.0, 6.69], [10.07, 2.52, 7.55], [0.0, 10.07, 9.03], [2.52, 1.27, 9.02], [2.52, 3.77, 9.02], [0.0, 2.52, 10.2], [2.52, 2.52, 11.5], [1.26, 0.0, 11.5], [3.78, 0.0, 11.5], [10.07, 2.52, 12.77], [10.07, 0.01, 14.02], [2.52, 1.26, 13.99], [2.52, 3.78, 13.99], [10.07, 2.52, 15.35], [2.5, 2.51, 16.43], [1.27, 10.07, 16.5], [3.79, 10.06, 16.5], [10.07, 2.52, 18.02], [2.52, 7.56, 6.57], [1.27, 5.03, 6.69], [3.79, 5.04, 6.69], [10.07, 7.55, 7.55], [0.0, 5.04, 9.03], [2.52, 6.3, 9.02], [2.52, 8.8, 9.02], [0.0, 7.56, 10.2], [2.52, 7.56, 11.5], [1.26, 5.04, 11.5], [3.78, 5.04, 11.5], [10.07, 7.56, 12.72], [10.07, 5.03, 14.02], [2.52, 6.3, 14.0], [2.52, 8.81, 14.0], [10.07, 7.55, 15.19], [2.54, 7.54, 16.48], [1.24, 5.03, 16.5], [3.76, 5.04, 16.51], [10.07, 7.55, 17.65], [7.56, 2.52, 6.57], [6.31, 10.07, 6.69], [8.82, 0.0, 6.69], [5.04, 2.52, 7.55], [5.04, 10.07, 9.03], [7.56, 1.27, 9.02], [7.56, 3.77, 9.02], [5.04, 2.52, 10.2], [7.56, 2.52, 11.5], [6.3, 0.0, 11.5], [8.81, 0.0, 11.5], [5.03, 2.52, 12.76], [5.04, 10.07, 14.03], [7.55, 1.26, 13.99], [7.55, 3.78, 13.99], [5.04, 2.52, 15.3], [7.56, 2.53, 16.43], [6.3, 0.0, 16.51], [8.82, 0.01, 16.5], [5.01, 2.53, 17.9], [7.56, 7.56, 6.57], [6.31, 5.03, 6.69], [8.82, 5.04, 6.69], [5.04, 7.55, 7.55], [5.04, 5.04, 9.03], [7.56, 6.3, 9.02], [7.56, 8.8, 9.02], [5.04, 7.56, 10.2], [7.56, 7.56, 11.5], [6.3, 5.04, 11.5], [8.81, 5.04, 11.5], [5.03, 7.56, 12.78], [5.03, 5.04, 14.02], [7.55, 6.3, 13.99], [7.55, 8.81, 14.0], [5.04, 7.56, 15.37], [7.53, 7.58, 16.47], [6.27, 5.06, 16.49], [8.8, 5.04, 16.5], [5.02, 7.56, 18.02], [0.29, 5.65, 29.27], [0.68, 3.71, 27.23], [0.29, 5.65, 25.21], [0.72, 3.6, 23.2], [0.26, 5.48, 21.51], [2.48, 3.75, 18.7], [4.17, 6.42, 29.27], [4.55, 4.49, 27.23], [4.16, 6.43, 25.21], [4.6, 4.47, 23.1], [4.33, 6.47, 21.0], [5.01, 4.97, 18.95], [1.84, 7.97, 29.27], [2.23, 6.04, 27.23], [1.84, 7.98, 25.21], [2.29, 6.04, 23.26], [2.07, 7.92, 21.35], [2.47, 6.28, 18.84], [8.04, 7.2, 29.27], [8.43, 5.26, 27.23], [8.04, 7.2, 25.21], [8.39, 5.2, 23.24], [7.82, 7.21, 21.36], [10.04, 5.05, 18.95], [5.71, 8.75, 29.27], [6.1, 6.81, 27.23], [5.71, 8.75, 25.21], [6.04, 6.78, 23.22], [5.63, 8.73, 21.08], [7.53, 6.31, 18.76], [3.39, 0.22, 29.27], [3.78, 8.36, 27.23], [3.39, 0.23, 25.21], [3.84, 8.39, 23.21], [3.28, 0.24, 21.14], [2.54, 8.81, 18.78], [1.07, 1.77, 29.27], [1.45, 9.91, 27.23], [1.06, 1.78, 25.21], [1.49, 9.98, 23.22], [1.1, 1.91, 20.83], [0.01, 10.06, 18.94], [9.59, 9.52, 29.27], [9.98, 7.59, 27.23], [9.59, 9.52, 25.21], [9.97, 7.6, 23.17], [9.6, 9.7, 21.48], [9.97, 7.57, 20.11], [7.26, 1.0, 29.27], [7.65, 9.14, 27.23], [7.26, 1.0, 25.21], [7.59, 9.14, 23.24], [7.19, 0.9, 21.25], [7.56, 8.83, 18.85], [4.94, 2.55, 29.27], [5.33, 0.61, 27.23], [4.94, 2.55, 25.21], [5.28, 0.64, 23.12], [4.9, 2.55, 20.66], [5.05, 0.09, 18.97], [2.62, 4.1, 29.27], [3.0, 2.16, 27.23], [2.61, 4.1, 25.21], [3.05, 2.19, 23.05], [2.68, 4.28, 21.24], [2.57, 1.24, 18.69], [8.81, 3.32, 29.27], [9.2, 1.39, 27.23], [8.81, 3.33, 25.21], [9.16, 1.49, 23.2], [8.87, 3.15, 20.86], [7.6, 1.29, 18.71], [6.49, 4.87, 29.27], [6.88, 2.94, 27.23], [6.49, 4.88, 25.21], [6.83, 2.92, 23.08], [6.66, 4.8, 21.14], [7.47, 3.8, 18.69]], "relaxed_positions_A": [[2.52, 2.52, 6.57], [1.27, 10.07, 6.69], [3.79, 0.0, 6.69], [10.07, 2.52, 7.55], [0.0, 10.07, 9.03], [2.52, 1.27, 9.02], [2.52, 3.77, 9.02], [0.0, 2.52, 10.2], [2.52, 2.52, 11.5], [1.26, 0.0, 11.5], [3.78, 0.0, 11.5], [10.07, 2.52, 12.76], [10.08, 0.01, 14.01], [2.52, 1.26, 14.01], [2.52, 3.78, 14.0], [10.07, 2.52, 15.33], [2.52, 2.51, 16.44], [1.28, 10.08, 16.49], [3.8, 10.06, 16.51], [10.09, 2.51, 17.96], [2.52, 7.56, 6.57], [1.27, 5.03, 6.69], [3.79, 5.04, 6.69], [10.07, 7.55, 7.55], [0.0, 5.04, 9.03], [2.52, 6.3, 9.02], [2.52, 8.8, 9.02], [0.0, 7.56, 10.2], [2.52, 7.56, 11.5], [1.26, 5.04, 11.5], [3.78, 5.04, 11.5], [10.07, 7.56, 12.71], [10.07, 5.03, 14.01], [2.52, 6.3, 14.01], [2.53, 8.81, 14.01], [10.07, 7.56, 15.19], [2.53, 7.55, 16.49], [1.24, 5.02, 16.5], [3.76, 5.04, 16.52], [10.08, 7.55, 17.65], [7.56, 2.52, 6.57], [6.31, 10.07, 6.69], [8.82, 0.0, 6.69], [5.04, 2.52, 7.55], [5.04, 10.07, 9.03], [7.56, 1.27, 9.02], [7.56, 3.77, 9.02], [5.04, 2.52, 10.2], [7.56, 2.52, 11.5], [6.3, 0.0, 11.5], [8.81, 0.0, 11.5], [5.04, 2.52, 12.74], [5.04, 10.07, 14.03], [7.56, 1.26, 14.01], [7.56, 3.78, 14.01], [5.04, 2.52, 15.27], [7.56, 2.52, 16.45], [6.31, 0.01, 16.52], [8.83, 0.02, 16.5], [5.02, 2.53, 17.84], [7.56, 7.56, 6.57], [6.31, 5.03, 6.69], [8.82, 5.04, 6.69], [5.04, 7.55, 7.55], [5.04, 5.04, 9.03], [7.56, 6.3, 9.02], [7.56, 8.8, 9.02], [5.04, 7.56, 10.2], [7.56, 7.56, 11.5], [6.3, 5.04, 11.5], [8.81, 5.04, 11.5], [5.04, 7.56, 12.77], [5.03, 5.05, 14.02], [7.55, 6.3, 14.01], [7.55, 8.81, 14.02], [5.04, 7.56, 15.35], [7.54, 7.57, 16.49], [6.28, 5.05, 16.51], [8.79, 5.03, 16.5], [5.04, 7.57, 17.96], [0.29, 5.64, 29.39], [0.67, 3.71, 27.35], [0.28, 5.64, 25.33], [0.72, 3.61, 23.29], [0.25, 5.49, 21.54], [2.49, 3.75, 18.72], [4.16, 6.42, 29.39], [4.55, 4.48, 27.35], [4.16, 6.42, 25.33], [4.59, 4.48, 23.22], [4.34, 6.45, 21.02], [5.01, 4.98, 18.95], [1.84, 7.97, 29.39], [2.22, 6.03, 27.35], [1.83, 7.97, 25.33], [2.26, 6.04, 23.38], [2.05, 7.9, 21.41], [2.48, 6.28, 18.83], [8.04, 7.19, 29.39], [8.42, 5.26, 27.35], [8.03, 7.19, 25.33], [8.41, 5.21, 23.35], [7.85, 7.22, 21.43], [10.04, 5.04, 18.94], [5.71, 8.74, 29.39], [6.1, 6.81, 27.35], [5.71, 8.74, 25.33], [6.05, 6.79, 23.31], [5.62, 8.73, 21.09], [7.53, 6.31, 18.8], [3.39, 0.22, 29.39], [3.77, 8.36, 27.35], [3.38, 0.22, 25.33], [3.83, 8.37, 23.31], [3.27, 0.23, 21.19], [2.56, 8.8, 18.8], [1.06, 1.77, 29.39], [1.45, 9.91, 27.35], [1.06, 1.77, 25.33], [1.46, 9.95, 23.32], [1.14, 1.98, 20.8], [0.04, 10.05, 18.93], [9.59, 9.52, 29.39], [9.97, 7.58, 27.35], [9.58, 9.52, 25.33], [9.97, 7.6, 23.31], [9.58, 9.7, 21.5], [9.98, 7.58, 20.1], [7.26, 0.99, 29.39], [7.65, 9.13, 27.35], [7.26, 1.0, 25.33], [7.59, 9.13, 23.35], [7.15, 0.91, 21.3], [7.57, 8.83, 18.84], [4.94, 2.54, 29.39], [5.32, 0.61, 27.35], [4.93, 2.54, 25.33], [5.28, 0.62, 23.25], [4.84, 2.56, 20.55], [5.07, 0.09, 18.97], [2.61, 4.09, 29.39], [3.0, 2.16, 27.35], [2.61, 4.09, 25.33], [3.04, 2.18, 23.17], [2.68, 4.28, 21.3], [2.58, 1.23, 18.69], [8.81, 3.32, 29.39], [9.2, 1.38, 27.35], [8.81, 3.32, 25.33], [9.15, 1.46, 23.3], [8.84, 3.1, 20.87], [7.62, 1.28, 18.73], [6.49, 4.87, 29.39], [6.87, 2.93, 27.35], [6.48, 4.87, 25.33], [6.83, 2.92, 23.21], [6.65, 4.79, 21.18], [7.48, 3.8, 18.7]], "largest_force_eV_per_A": 0.079}, "notes_on_the_results": {"warnings": ["The joined cell has rearranged, moving an atom of Al in Al by 1.9 Å, and another search could end elsewhere."]}, "run_times": ["structure search with the learned potential PET-MAD and D3 (158 atoms): 248 s on 16 vCPUs (AMD EPYC).", "r²SCAN+rVV10 relaxation of a slab in our DFT code, 5 runs (78 to 158 atoms): 34 to 297 s each on 16 vCPUs (AMD EPYC).", "r²SCAN+rVV10 single point of a slab in our DFT code, 5 runs (78 to 158 atoms): 20 to 335 s each on 16 vCPUs (AMD EPYC)."]}